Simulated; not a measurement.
{"formula": "LiVF3", "space_group": "R3c", "property": "effective masses", "method": {"name": "r²SCAN+U without spin–orbit coupling or phonons, as the bare bands' conductivity masses, averaged over each edge's carriers at 300 K", "program": "The DFT code and BoltzTraP2 26.3.1"}, "notes": ["A carrier's mass is the harmonic mean over directions.", "The distance to the next band is the least at one k-point, among the states within 0.1 eV of the edge.", "A density-of-states mass is that of one band with both spins which would hold as many carriers.", "The moments are held in their order, which a real crystal may have lost at 300 K. Another order, even of nearly the same energy, can halve or double a heavy mass.", "These masses can depend strongly on the U, and with the same U two codes differed by a quarter in one of our tests. Real carriers in such a crystal may hop as small polarons, which are left out.", "The remaining notes are on the crystal's structure and ground state.", "In our tests on five chlorides and bromides, the gap in r²SCAN with a U was up to 1.5 eV too narrow. We have tested no fluoride, whose gap may be several eV too narrow.", "r²SCAN+U can choose the wrong magnetic order, or give one to a crystal that really has none."], "caution": "Some of these results are doubtful; see the notes after them.", "structure": {"cell": {"a": 5.167, "c": 14.115}, "sites": [["Li", "6a", 0, 0, 0], ["V", "6a", 0, 0, 0.2074], ["F", "18b", 0.0074, 0.3165, 0.1146]], "relaxed_in": "r²SCAN+U (U = 1 eV on V)", "starting_structure": "a calculated one from the Materials Project"}, "values": {"electron_mass_mₑ": 0.61, "electron_masses_by_direction_mₑ": {"in the ab plane": 0.62, "along c": 0.6}, "electron_density_of_states_mass_mₑ": 0.38, "effective_density_of_conduction_states_at_300_K_per_cm3": 5.9e+18, "conduction_bottom_at": "Γ", "distance_to_the_next_conduction_band_of_its_spin_eV": 0.73, "distance_to_the_conduction_bottom_of_the_other_spin_eV": 0.67, "hole_mass_mₑ": 13, "hole_masses_by_direction_mₑ": {"in the ab plane": 14, "along c": 11}, "hole_density_of_states_mass_mₑ": 7.6, "effective_density_of_valence_states_at_300_K_per_cm3": 5.3e+20, "valence_top_at": "Γ", "distance_to_the_next_valence_band_of_its_spin_eV": 0.04, "distance_to_the_valence_top_of_the_other_spin_eV": "over 3"}, "ground_state": {"method": "r²SCAN+U", "program": "dft", "energy_above_hull_meV_per_atom": 23, "magnetic_order": "ferromagnetic"}, "notes_on_the_results": {"notes": ["Holes, whose edge lies at Γ: 13.9 mₑ in the ab plane and 10.7 along c, with a harmonic mean of 12.6. Their density-of-states mass, that of one band with both spins which would hold as many carriers as all their valleys do, is 7.61 mₑ. At the edge's own wavevector, the next band of its spin lies 0.16 eV lower. Among the states within 0.1 eV of the edge, that vertical distance falls to about 0.04 eV. The other spin's edge lies about 5.46 eV lower.", "The remaining notes are on the crystal's structure and ground state.", "The gap depends on the magnetic order: on the k-points of the final runs in r²SCAN+U, an order with opposed spins at +1.2 meV per V has a gap about 0.3 eV wider than the given order's."], "on_the_method": {"known_error": "We have no test on magnets or on bands as narrow as its holes', whose masses depend strongly on the functional and the U, and whose real carriers often hop as small polarons."}}, "run_times": {"this_property": ["r²SCAN+U single point with band energies, 5 runs (10 atoms, 432 k-points, spin-polarised): from 12 s (bands at 61 k-points) to 32 s (bands at 320 k-points) on 16 vCPUs (Intel Xeon), summing to 98 s.", "BoltzTraP2, band interpolation and Boltzmann transport (10 atoms, 7 bands, 285 irreducible k-points): 5 s on 4 vCPUs (AMD EPYC).", "Together these used 26 vCPU-minutes."]}}